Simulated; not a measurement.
{"formula": "Hg3Tl4O2", "space_group": "C2/m", "property": "relaxed structure and formation energy", "method": {"name": "r²SCAN+rVV10", "program": "our DFT code"}, "notes": ["DFT took every step of the relaxation. No distortion of lower symmetry was looked for, except any that an order of spins or orbitals brings, so the crystal may be unstable against one.", "The values with spin–orbit coupling rest on a further run, with no atom moved. All the others leave it out. In our tests on six compounds, our DFT code and VASP differed by 0.01 eV per atom on average in the coupling's effect on the formation energy.", "The hull is built from a list of measured and predicted phases of these elements, in the same method. Most of those were relaxed by a learned potential and then loosely by DFT, which in a few left the potential's cell as it was.", "Without spin–orbit coupling, which lowers free atoms of Tl, Pb, Bi and Po, the cohesive energy is too high.", "A label such as Hg1 counts that element's sites, in the structure's order.", "The formation energy is relative to solid Hg, hcp Tl and O₂ molecules.", "Our list of phases has no other structure of this formula, so none was compared."], "caution": "Some of these results are doubtful; see the notes after them.", "structure": {"cell": {"a": 16.486, "b": 3.46, "c": 8.197, "beta": 106.58}, "sites": [["Hg", "2a", 0, 0, 0], ["Hg", "4i", 0.1537, 0, 0.4955], ["Tl", "4i", 0.203, 0, 0.1429], ["Tl", "4i", 0.4455, 0, 0.2831], ["O", "4i", 0.3281, 0, 0.0612]], "relaxed_in": "r²SCAN+rVV10", "before_relaxation": {"source": "a calculated one from the Alexandria database", "space_group": "C2/m", "cell": {"a": 17.674, "b": 3.691, "c": 8.531, "beta": 107.76}, "sites": [["Hg", "2a", 0, 0, 0], ["Hg", "4i", 0.1528, 0, 0.4975], ["Tl", "4i", 0.205, 0, 0.136], ["Tl", "4i", 0.4378, 0, 0.2741], ["O", "4i", 0.3263, 0, 0.0593]]}}, "values": {"formation_energy_eV_per_atom": -0.365, "energy_above_hull_meV_per_atom": 88, "cohesive_energy_eV_per_atom": 2.29, "band_gap_eV": 0.0, "states_at_fermi_level_per_eV_per_atom": 0.03, "unenhanced_sommerfeld_coefficient_mJ_per_K2_per_mol_of_atoms": 0.07, "density_g_per_cm3": 10.75, "volume_Å3_per_atom": 24.9, "magnetic_order": "none", "formation_energy_with_spin_orbit_eV_per_atom": -0.31, "band_gap_with_spin_orbit_eV": 0.0, "states_at_fermi_level_with_spin_orbit_per_eV_per_atom": 0.03, "dimensions_of_bonding": 3, "is_polar": false, "nearest_neighbours_Å": {"Tl–O": 2.25, "Hg–Tl": 3.22}, "neighbours": {"Hg1": "6 Tl at 3.22 Å and 2 Hg at 3.46 Å", "Hg2": "5 Tl (1 at 3.22, 2 at 3.26 and 2 at 3.66 Å) and 4 Hg (2 at 3.46 and 2 at 3.60 Å)", "Tl1": "3 O (1 at 2.34 and 2 at 2.36 Å), 4 Hg (2 at 3.22 and 2 at 3.66 Å) and 4 Tl (2 at 3.46 and 2 at 3.60 Å)", "Tl2": "1 O at 2.25 Å and 4 Hg (2 at 3.22 and 2 at 3.26 Å)", "O": "4 Tl (1 at 2.25, 1 at 2.34 and 2 at 2.36 Å) [OTl₄ tetrahedron, angles 94 to 122°]"}, "lowest_mixture_of_other_formulas": [{"formula": "Tl2O", "space_group": "R-3m", "share_of_atoms": 0.667, "formation_energy_eV_per_atom": -0.68, "structure_is_from": "the Materials Project"}, {"formula": "Hg", "share_of_atoms": 0.333}], "energy_above_that_mixture_meV_per_atom": 88}, "notes_on_the_results": {"notes": ["The states at the Fermi level are averaged over about 0.1 eV. Its bands overlap so little that this average may be what gives it most of them, so they and the Sommerfeld coefficient are only rough.", "Through its 3 O, Tl1 shares edges with 2 Tl, and corners with 5 Tl (Tl–O–Tl 94 to 122°). Through its 1 O, Tl2 shares corners with 3 Tl (Tl–O–Tl 113 to 122°). That count leaves out Hg.", "Started from a learned potential's guess instead, DFT relaxes the crystal into another form, which isn't clearly lower.", "No moments survive from a start with parallel spins.", "It has no gap, as the valence and conduction bands overlap, by at least 0.04 eV.", "With spin–orbit coupling it has no gap, as the valence and conduction bands overlap by at least 0.05 eV. Without it there is none, as they overlap by at least 0.04 eV. The two overlaps come from different k-points, so a change in them needn't all be the coupling's.", "Its bands, in r²SCAN+rVV10, touch or overlap only slightly, and that functional can close a real gap."], "on_the_method": {"known_error": "On compounds with a large volume per atom in our tests, it missed measured formation enthalpies by 0.06 eV per atom and volumes by 1.7% on average. Its competing phases and elements may have used any of our builds. Put on one zero, their energies agreed within 0.13 meV per atom in nine of ten, but about one magnetic run in fifty ended in another state."}}, "run_times": {"relaxation_and_ground_state": ["The learned potential PET-MAD, first guess at the structure, which DFT may not use (9 atoms): 18 s on 4 vCPUs (Intel Xeon).", "Our DFT code, r²SCAN+rVV10 single point, 7 runs (9 atoms): from 11 s (60 k-points, light settings) to 30 s (192 k-points) on 4 vCPUs (Intel Xeon), summing to 2.4 min.", "Our DFT code, r²SCAN+rVV10 single point, 2 runs (9 atoms, 160 k-points, spin-polarised, light settings): 9 to 11 s each on 16 vCPUs (Intel Xeon).", "Our DFT code, r²SCAN+rVV10 relaxation, 5 runs (9 atoms): from 9 s (60 k-points, 7 steps) to 33 s (405 k-points, 7 steps) on 16 vCPUs (Intel Xeon), summing to 1.9 min.", "Our DFT code, r²SCAN+rVV10 relaxation (9 atoms, 36 k-points, 6 steps): 17 s on 4 vCPUs (Intel Xeon).", "Our DFT code, r²SCAN+rVV10 single point with band energies, 2 runs (9 atoms, 108 k-points): 9 s (bands at 74 k-points) and 16 s (bands at 175 k-points) on 16 vCPUs (Intel Xeon).", "Our DFT code, r²SCAN+rVV10 single point with band energies (9 atoms, 108 k-points, bands at 30 k-points): 17 s on 4 vCPUs (Intel Xeon).", "Our DFT code, r²SCAN+rVV10 single point with density of states (9 atoms, 96 k-points, 768-point k-mesh for the density of states): 20 s on 16 vCPUs (Intel Xeon).", "Our DFT code, r²SCAN+rVV10+SOC single point with density of states (9 atoms, 96 k-points, 768-point k-mesh for the density of states): 4.4 min on 16 vCPUs (Intel Xeon).", "Our DFT code, r²SCAN+rVV10+SOC single point with band energies (9 atoms, 96 k-points, bands at 12 k-points): 19 s on 16 vCPUs (Intel Xeon).", "Together these used 2.3 vCPU-hours."]}}